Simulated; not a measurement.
{"formula": "Th2Rh5Ge2", "space_group": "P4/mmm", "property": "relaxed structure and formation energy", "method": {"name": "r²SCAN", "program": "our DFT code", "known_error": "On alloys and other crystals with few anions or none in our tests, it missed measured formation enthalpies by 0.05 eV per atom and volumes by 1.5% on average. Its competing phases and elements may have used any of our builds. Put on one zero, their energies agreed within 0.13 meV per atom in nine of ten, but about one magnetic run in fifty ended in another state."}, "notes": ["A learned potential took the relaxation's first steps, and DFT finished it. No distortion of lower symmetry was looked for, except any that an order of spins or orbitals brings, so the crystal may be unstable against one.", "The values with spin–orbit coupling rest on a further run, with no atom moved. All the others leave it out. In our tests on ThN and ThTe, the coupling raised the formation energy by 0.01 eV per atom in our DFT code, but by 0.06 and 0.03 in VASP.", "The hull is built from a list of measured and predicted phases of these elements, in the same method. Most of those were relaxed by a learned potential and then loosely by DFT, which in a few left the potential's cell as it was.", "In our tests the cohesive energies of 22 transition metals missed by 0.4 eV per atom on average, and a compound carries its elements' errors in proportion.", "In our tests the cohesive energies of Th to Cm missed by up to 1 eV per atom.", "The states at the Fermi level are averaged over about 0.1 eV.", "A label such as Th1 counts that element's sites, in the structure's order.", "The formation energy is relative to fcc Th, fcc Rh and diamond Ge.", "Our list of phases has no other structure of this formula, so none was compared.", "Thorium has no stable isotope, so this crystal is radioactive."], "values": {"formation_energy_eV_per_atom": -0.921, "energy_above_hull_meV_per_atom": 0, "cohesive_energy_eV_per_atom": 6.13, "band_gap_eV": 0.0, "states_at_fermi_level_per_eV_per_atom": 0.32, "unenhanced_sommerfeld_coefficient_mJ_per_K2_per_mol_of_atoms": 0.76, "density_g_per_cm3": 11.62, "volume_Å3_per_atom": 17.85, "magnetic_order": "none", "formation_energy_with_spin_orbit_eV_per_atom": -0.929, "band_gap_with_spin_orbit_eV": 0.0, "states_at_fermi_level_with_spin_orbit_per_eV_per_atom": 0.36, "dimensions_of_bonding": 3, "is_polar": false, "nearest_neighbours_Å": {"Rh–Ge": 2.39, "Rh–Rh": 2.97, "Th–Rh": 2.97}, "neighbours": {"Th1": "12 Rh (8 at 2.97 and 4 at 2.99 Å) [cuboctahedron]", "Th2": "8 Rh at 3.21 Å and 8 Ge at 3.26 Å", "Rh1": "8 Rh at 2.97 Å, 4 Th at 2.99 Å and 2 Ge at 3.20 Å", "Rh2": "2 Ge at 2.39 Å (124° apart), 4 Th (2 at 2.97 and 2 at 3.21 Å) and 6 Rh (2 at 2.97 and 4 at 2.99 Å)", "Ge": "5 Rh (4 at 2.39 and 1 at 3.20 Å), 1 Ge at 2.59 Å and 4 Th at 3.26 Å"}, "lowest_mixture_of_other_formulas": [{"formula": "ThRh2Ge", "space_group": "Pnma", "share_of_atoms": 0.578, "formation_energy_eV_per_atom": -0.954, "structure_is_from": "Alexandria"}, {"formula": "Th2Rh6Ge", "space_group": "Fm-3m", "share_of_atoms": 0.3, "formation_energy_eV_per_atom": -0.83, "structure_is_by_analogy": true}, {"formula": "ThRh6Ge4", "space_group": "P-6m2", "share_of_atoms": 0.122, "formation_energy_eV_per_atom": -0.799, "structure_is_by_analogy": true}], "energy_above_that_mixture_meV_per_atom": -23}, "structure": {"cell": {"a": 4.226, "c": 8.993}, "sites": [["Th", "1a", 0, 0, 0], ["Th", "1b", 0, 0, 0.5], ["Rh", "1c", 0.5, 0.5, 0], ["Rh", "4i", 0, 0.5, 0.2317], ["Ge", "2h", 0.5, 0.5, 0.3562]], "relaxed_in": "r²SCAN", "before_relaxation": {"source": "a calculated one from the Alexandria database", "space_group": "P4/mmm", "cell": {"a": 4.248, "c": 9.056}, "sites": [["Th", "1a", 0, 0, 0], ["Th", "1b", 0, 0, 0.5], ["Rh", "1c", 0.5, 0.5, 0], ["Rh", "4i", 0, 0.5, 0.2316], ["Ge", "2h", 0.5, 0.5, 0.3577]]}}, "notes_on_the_results": {"notes": ["The relaxed crystal is itself among the listed phases, one from Alexandria.", "No lower state came from starting with parallel spins."]}, "run_times": {"relaxation_and_ground_state": ["The learned potential PET-MAD, first guess at the structure, which DFT may not use (9 atoms): 16 s on 4 vCPUs (AMD EPYC).", "Our DFT code, r²SCAN single point, 5 runs (9 atoms): from 7 s (196 k-points, light settings) to 19 s (64 k-points, spin-polarised) on 4 vCPUs (Intel Xeon), summing to 80 s.", "Our DFT code, r²SCAN relaxation (9 atoms, 294 k-points, 5 steps): 16 s on 16 vCPUs (Intel Xeon).", "Our DFT code, r²SCAN single point with band energies (9 atoms, 294 k-points, bands at 144 k-points): 8 s on 16 vCPUs (Intel Xeon).", "Our DFT code, r²SCAN single point with density of states (9 atoms, 128 k-points, 1,024-point k-mesh for the density of states): 22 s on 4 vCPUs (Intel Xeon).", "Our DFT code, r²SCAN+SOC single point with density of states (9 atoms, 128 k-points, 1,024-point k-mesh for the density of states): 26 s on 16 vCPUs (Intel Xeon).", "Together these used 21 vCPU-minutes."]}}